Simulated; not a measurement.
{"formula": "KAg2YBr6", "space_group": "R3", "property": "electric field gradients and quadrupole couplings", "method": {"name": "r²SCAN+rVV10", "program": "dft", "known_error": "In our tests on 74 crystals, 83 quadrupole couplings of various elements lay typically 10% from the measured ones, and within 25% four times in five, though small ones can be far off."}, "notes": ["The gradients are for atoms at rest. Vzz is the tensor's principal value of largest size. A coupling is the size of eQVzz/h, for the isotope's tabulated quadrupole moment Q (Stone, IAEA, INDC(NDS)-0833, 2021). A site's number counts its element's sites in the structure's order.", "The remaining notes are on the crystal's structure and ground state.", "r²SCAN+rVV10 puts Cu's and Ag's filled d levels too high, so such a compound's gap is typically 1 to 2 eV too narrow, and can close."], "structure": {"cell": {"a": 7.262, "c": 20.064}, "sites": [["K", "3a", 0, 0, 0], ["Ag", "3a", 0, 0, 0.1858], ["Ag", "3a", 0, 0, 0.7022], ["Y", "3a", 0, 0, 0.5162], ["Br", "9b", 0.0033, 0.3307, 0.4424], ["Br", "9b", 0.0668, 0.7249, 0.2705]], "relaxed_in": "r²SCAN+rVV10", "starting_structure": "a calculated one from the Alexandria database"}, "values": {"sites": {"K": {"Vzz_1e21_V_per_m2": 0.57, "asymmetry": 0.0, "isotope": "39K", "quadrupole_coupling_size_MHz": 0.83, "highest_NQR_line_MHz": 0.415}, "Ag1": {"Vzz_1e21_V_per_m2": 0.62, "asymmetry": 0.0}, "Ag2": {"Vzz_1e21_V_per_m2": -0.43, "asymmetry": 0.0}, "Y": {"Vzz_1e21_V_per_m2": -0.152, "asymmetry": 0.0}, "Br1": {"Vzz_1e21_V_per_m2": -12.6, "asymmetry": 0.6, "Vzz_axis": "at 87° to its shortest bond (to Y)", "isotope": "79Br", "quadrupole_coupling_size_MHz": 94.4, "highest_NQR_line_MHz": 50.0}, "Br2": {"Vzz_1e21_V_per_m2": -10.7, "asymmetry": 0.56, "Vzz_axis": "at 86° to its shortest bond (to Y)", "isotope": "79Br", "quadrupole_coupling_size_MHz": 79.8, "highest_NQR_line_MHz": 41.9}}}, "ground_state": {"method": "r²SCAN+rVV10", "program": "dft", "energy_above_hull_meV_per_atom": 41, "magnetic_order": "none"}, "notes_on_the_results": {"notes": ["By Löwdin's projections, Br1's p orbital along the axis of Vzz holds 1.91 electrons, and the two across it 1.81 each on average; Br2's p orbital along the axis of Vzz holds 1.90 electrons, and the two across it 1.81 each on average. These counts move charge from anions to cations, so they compare only between sites with like neighbours, and to about 0.03 electron. In our tests an imbalance of under 0.2 electron followed the gradient poorly."]}, "run_times": {"this_property": ["r²SCAN+rVV10 single point with electric field gradients (10 atoms, 5×5×5 k-mesh): 56 s on 4 vCPUs (Intel Xeon).", "r²SCAN+rVV10 single point (10 atoms, 5×5×5 k-mesh): 59 s on 4 vCPUs (Intel Xeon).", "Together these used 7.7 vCPU-minutes."]}}